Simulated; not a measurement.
{"formula": "InGeTaS5", "space_group": "P-1", "property": "orbital make-up of the electronic states", "method": {"name": "r²SCAN, with Löwdin's projections of the states", "program": "our DFT code", "known_error": "In our tests on 61 crystals, our DFT code and VASP agreed within 0.05 eV on a centre and 1 point on a share nine times in ten, but another choice of orbitals often changes a share by 10 to 60% of itself, and typically moves a centre by 0.1 eV, or by 0.3 for an early metal's d and 0.7 for a metal's p."}, "notes": ["Our DFT code projects the states on free atoms' orbitals, made orthogonal by Löwdin's method, and our own script averages over energy, so counts and shares are approximate.", "A shell's centre is the mean energy of the middle 80% of its filled states, over all its element's atoms, and its marks are the means around their 10% and 90% points. Its count includes its share of the bonds, so a formally empty shell has one too.", "Energies are from the valence-band top, and states are counted down to −17 eV. A shell may have gaps between its marks, so its centre is a mean and needn't be a level. Weight in a distant band can pull a mark far out, and the centre too.", "The shares of the highest filled and the lowest empty state are means over any states that are degenerate with them. Those within 0.3 eV can differ, since a flatter band nearby can outweigh that state.", "The rest of the states lies in shells that aren't named, such as most elements' outer s, or in no orbital, as between the atoms. Most metals' empty p shells aren't projected on, so their neighbours' counts and shares take in part of that weight.", "These states are calculated without spin–orbit coupling, which would split In 5p and Ta 5d."], "caution": "The crystal's structure or ground state is in some doubt; see the notes after the results.", "structure": {"cell": {"a": 6.913, "b": 6.981, "c": 8.851, "alpha": 79.92, "beta": 73.06, "gamma": 76.56}, "sites": [["In", "2i", -0.0186, 0.4563, 0.2108], ["Ge", "2i", 0.2065, 0.9798, 0.8817], ["Ta", "2i", 0.4765, 0.7614, 0.4977], ["S", "2i", 0.1146, 0.9399, 0.1496], ["S", "2i", 0.2485, 0.0635, 0.4978], ["S", "2i", 0.2588, 0.5596, 0.4692], ["S", "2i", 0.3797, 0.2238, 0.7979], ["S", "2i", 0.3863, 0.6973, 0.7942]], "relaxed_in": "r²SCAN", "starting_structure": "a calculated one from the Open Quantum Materials Database"}, "values": {"filled_shells": {"In 5s": {"electrons_per_atom": 1.8, "centre_eV": -2.56, "lower_mark_eV": -5.3, "upper_mark_eV": -0.2}, "In 5p": {"electrons_per_atom": 1.0, "centre_eV": null, "lower_mark_eV": null, "upper_mark_eV": -0.7}, "Ge 4s": {"electrons_per_atom": 1.2, "centre_eV": -10.17, "lower_mark_eV": -15.0, "upper_mark_eV": -6.1}, "Ge 4p": {"electrons_per_atom": 2.2, "centre_eV": null, "lower_mark_eV": null, "upper_mark_eV": -2.5}, "Ta 5d": {"electrons_per_atom": 3.5, "centre_eV": null, "lower_mark_eV": null, "upper_mark_eV": -1.5}, "S 3p": {"electrons_per_atom": 4.5, "centre_eV": -2.81, "lower_mark_eV": -5.3, "upper_mark_eV": -1.0}}, "shares_within_0.3_eV_of_the_valence_band_top_percent": {"S 3p": 43, "In 5s": 39, "Ta 5d": 10, "In 5p": 5, "Ge 4p": 1, "the rest": 2}, "shares_within_0.3_eV_of_the_conduction_band_bottom_percent": {"Ta 5d": 69, "S 3p": 20, "In 5p": 2, "In 5s": 1, "the rest": 8}, "shares_of_the_highest_filled_state_percent": {"In 5s": 44, "S 3p": 38, "Ta 5d": 13, "In 5p": 3, "Ge 4p": 1, "the rest": 2}, "shares_of_the_lowest_empty_state_percent": {"Ta 5d": 72, "S 3p": 16, "In 5p": 4, "the rest": 7}}, "ground_state": {"method": "r²SCAN", "program": "our DFT code", "energy_above_hull_meV_per_atom": 97, "magnetic_order": "none"}, "notes_on_the_results": {"notes": ["Part of In 5p lies far down, among the s bands, which pull its lower mark down to −13.3 eV, and can pull its centre too, which comes out at −4.16 eV, so neither is given as a value.", "Part of Ge 4p lies far down, among the s bands, which pull its lower mark down to −13.2 eV, and can pull its centre too, which comes out at −6.75 eV, so neither is given as a value.", "Part of Ta 5d lies far down, among the s bands, which pull its lower mark down to −10.4 eV, and can pull its centre too, which comes out at −3.92 eV, so neither is given as a value.", "The remaining notes are on the crystal's structure and ground state.", "The crystal's relaxation moved far from the starting structure.", "In r²SCAN, a gap as narrow as this crystal's is often half the real one, or less."]}, "run_times": {"this_property": ["Our DFT code, r²SCAN single point with density of states (16 atoms, 100 k-points, 567-point k-mesh for the density of states): 62 s on 16 vCPUs (AMD EPYC)."]}}